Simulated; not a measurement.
{"series": "AlN with n Lu on cation sites, in a cell of 48 formula units, as a film at -2% strain", "what_changes": "the number n", "about": "These values are gathered from the members' own records, and the series may have further members that aren't given here. A pair of members is compared in the methods that have both. The methods disagree on it if two put it in opposite orders, each by more than any stated margin, and it's otherwise too close to tell if one is within that margin. Signs are counted likewise. A percentage is null where the mean size is within the margin. Agreement between methods doesn't show that they're right.", "quantities": [{"quantity": "the wurtzite phase's gap, in eV", "methods_and_checks": ["DFT, from structures that the learned potential PET-MAD proposed. Each semilocal functional has its own relaxations, and any other method is a single point on those of r²SCAN+rVV10. A film is a bulk cell, strained from its own composition's stress-free wurtzite phase. The gap counts a defect's level. The nearest checks against measurements follow. The HSE06 gap, against AlScN, AlBN, AlYN and ZnMgO films: 12% off on 13 values (mark 10%); the changes are 39% off; 7 of 8 go the right way. This missed our marks."], "members": [{"member": "n = 0 (Al48N48)", "r²SCAN+rVV10": 5.27, "r²SCAN": 5.27, "PBEsol": 4.45, "LDA": 4.77, "HSE06": 6.02, "G₀W₀@r²SCAN": 6.83}, {"member": "n = 4 (Al44Lu4N48)", "r²SCAN+rVV10": 4.58, "r²SCAN": 4.6, "PBEsol": 3.87, "LDA": 4.13, "HSE06": 5.36}, {"member": "n = 8 (Al40Lu8N48)", "r²SCAN+rVV10": 4.27, "r²SCAN": 4.29, "PBEsol": 3.61, "LDA": 3.85, "HSE06": 5.04}, {"member": "n = 16 (Al32Lu16N48)", "r²SCAN+rVV10": 3.65, "r²SCAN": 3.68, "PBEsol": 3.11, "LDA": 3.25, "HSE06": 4.41}], "agreement": {"margin": 0.03, "all methods": {"on_each_member's_sign": {"agree": 4, "disagree": 0}, "on_each_pair's_order": {"agree": 6, "disagree": 0}}, "r²SCAN against r²SCAN+rVV10": {"on_each_member's_sign": {"agree": 4, "disagree": 0}, "on_each_pair's_order": {"agree": 6, "disagree": 0}, "mean_difference": 0.0175, "mean_absolute_difference_as_percent_of_the_mean_size": 0.4, "mean_absolute_difference_in_changes_between_members_as_percent_of_their_mean_size": 1.7}, "PBEsol against r²SCAN+rVV10": {"on_each_member's_sign": {"agree": 4, "disagree": 0}, "on_each_pair's_order": {"agree": 6, "disagree": 0}, "mean_difference": -0.682, "mean_absolute_difference_as_percent_of_the_mean_size": 15.4, "mean_absolute_difference_in_changes_between_members_as_percent_of_their_mean_size": 17.2}, "LDA against r²SCAN+rVV10": {"on_each_member's_sign": {"agree": 4, "disagree": 0}, "on_each_pair's_order": {"agree": 6, "disagree": 0}, "mean_difference": -0.442, "mean_absolute_difference_as_percent_of_the_mean_size": 10.0, "mean_absolute_difference_in_changes_between_members_as_percent_of_their_mean_size": 6.4}, "HSE06 against r²SCAN+rVV10": {"on_each_member's_sign": {"agree": 4, "disagree": 0}, "on_each_pair's_order": {"agree": 6, "disagree": 0}, "mean_difference": 0.765, "mean_absolute_difference_as_percent_of_the_mean_size": 17.2, "mean_absolute_difference_in_changes_between_members_as_percent_of_their_mean_size": 1.9}}}, {"quantity": "the barrier to uniform reversal by the layered hexagonal structure, in meV per formula unit", "methods_and_checks": ["DFT, from structures that the learned potential PET-MAD proposed. Each semilocal functional has its own relaxations, and any other method is a single point on those of r²SCAN+rVV10. A film is a bulk cell, strained from its own composition's stress-free wurtzite phase. A barrier is its top over the starting state, so it leaves out the larger climb from any lower structure on the way. Barriers have no measured values. The nearest checks against measurements follow, for r²SCAN+rVV10. The steepest slope of a uniform reversal's energy against its polarisation, in stress-free cells, against alloy films' coercive fields: 4.0 times as large on 9 values (mark 50%). This missed our marks. In clamped AlScN it's 6 times. Films switch by nuclei and moving walls. That slope's relative changes, against those of coercive fields: the changes are 39% off; 12 of 14 go the right way. This met our marks."], "members": [{"member": "n = 0 (Al48N48)", "r²SCAN+rVV10": 609.6, "r²SCAN": 611.4, "PBEsol": 567.5, "LDA": 583.8, "HSE06": 603.5, "RPA@r²SCAN": 605.1}, {"member": "n = 4 (Al44Lu4N48)", "r²SCAN+rVV10": 568.0, "r²SCAN": 569.1, "PBEsol": 525.4, "LDA": 540.4, "HSE06": 566.1}, {"member": "n = 8 (Al40Lu8N48)", "r²SCAN+rVV10": 536.3, "r²SCAN": 537.0, "PBEsol": 493.8, "LDA": 507.0, "HSE06": 537.9}, {"member": "n = 16 (Al32Lu16N48)", "r²SCAN+rVV10": 457.9, "r²SCAN": 458.6, "PBEsol": 420.7, "LDA": 431.8, "HSE06": 466.8}], "agreement": {"margin": 2.0, "all methods": {"on_each_member's_sign": {"agree": 4, "disagree": 0}, "on_each_pair's_order": {"agree": 6, "disagree": 0}}, "r²SCAN against r²SCAN+rVV10": {"on_each_member's_sign": {"agree": 4, "disagree": 0}, "on_each_pair's_order": {"agree": 6, "disagree": 0}, "mean_difference": 1.08, "mean_absolute_difference_as_percent_of_the_mean_size": 0.2, "mean_absolute_difference_in_changes_between_members_as_percent_of_their_mean_size": 0.8}, "PBEsol against r²SCAN+rVV10": {"on_each_member's_sign": {"agree": 4, "disagree": 0}, "on_each_pair's_order": {"agree": 6, "disagree": 0}, "mean_difference": -41.1, "mean_absolute_difference_as_percent_of_the_mean_size": 7.6, "mean_absolute_difference_in_changes_between_members_as_percent_of_their_mean_size": 3.4}, "LDA against r²SCAN+rVV10": {"on_each_member's_sign": {"agree": 4, "disagree": 0}, "on_each_pair's_order": {"agree": 6, "disagree": 0}, "mean_difference": -27.2, "mean_absolute_difference_as_percent_of_the_mean_size": 5.0, "mean_absolute_difference_in_changes_between_members_as_percent_of_their_mean_size": 2.5}, "HSE06 against r²SCAN+rVV10": {"on_each_member's_sign": {"agree": 4, "disagree": 0}, "on_each_pair's_order": {"agree": 6, "disagree": 0}, "mean_difference": 0.625, "mean_absolute_difference_as_percent_of_the_mean_size": 0.9, "mean_absolute_difference_in_changes_between_members_as_percent_of_their_mean_size": 10.0}}}, {"quantity": "the barrier on the lowest free path found, in meV per formula unit", "methods_and_checks": ["DFT, from structures that the learned potential PET-MAD proposed. Each semilocal functional has its own relaxations, and any other method is a single point on those of r²SCAN+rVV10. A film is a bulk cell, strained from its own composition's stress-free wurtzite phase. A barrier is its top over the starting state, so it leaves out the larger climb from any lower structure on the way. On a free path the rows of atoms needn't reverse in step, so its barrier depends on the cell's size. The main method is r²SCAN+rVV10. The other methods have only the saddle that is highest in the main one. Barriers have no measured values. The nearest checks against measurements follow, for r²SCAN+rVV10. The steepest slope of a uniform reversal's energy against its polarisation, in stress-free cells, against alloy films' coercive fields: 4.0 times as large on 9 values (mark 50%). This missed our marks. In clamped AlScN it's 6 times. Films switch by nuclei and moving walls. That slope's relative changes, against those of coercive fields: the changes are 39% off; 12 of 14 go the right way. This met our marks."], "members": [{"member": "n = 0 (Al48N48)", "r²SCAN+rVV10": 106.1, "r²SCAN": 101.7, "PBEsol": 104.1, "LDA": 108.2, "HSE06": 102.7}, {"member": "n = 4 (Al44Lu4N48)", "r²SCAN+rVV10": 83.3, "r²SCAN": 78.3, "PBEsol": 82.5, "LDA": 86.6, "HSE06": 77.6}, {"member": "n = 8 (Al40Lu8N48)", "r²SCAN+rVV10": 78.7, "r²SCAN": 72.2, "PBEsol": 80.1, "LDA": 85.1, "HSE06": 67.7}, {"member": "n = 16 (Al32Lu16N48)", "r²SCAN+rVV10": 51.8, "r²SCAN": 45.7, "PBEsol": 51.9, "LDA": 56.5, "HSE06": 39.1}], "agreement": {"margin": 2.0, "all methods": {"on_each_member's_sign": {"agree": 4, "disagree": 0}, "on_each_pair's_order": {"agree": 5, "disagree": 0, "too_close_to_tell": 1}}, "r²SCAN against r²SCAN+rVV10": {"on_each_member's_sign": {"agree": 4, "disagree": 0}, "on_each_pair's_order": {"agree": 6, "disagree": 0}, "mean_difference": -5.5, "mean_absolute_difference_as_percent_of_the_mean_size": 6.9, "mean_absolute_difference_in_changes_between_members_as_percent_of_their_mean_size": 4.4}, "PBEsol against r²SCAN+rVV10": {"on_each_member's_sign": {"agree": 4, "disagree": 0}, "on_each_pair's_order": {"agree": 6, "disagree": 0}, "mean_difference": -0.325, "mean_absolute_difference_as_percent_of_the_mean_size": 1.3, "mean_absolute_difference_in_changes_between_members_as_percent_of_their_mean_size": 6.6}, "LDA against r²SCAN+rVV10": {"on_each_member's_sign": {"agree": 4, "disagree": 0}, "on_each_pair's_order": {"agree": 5, "disagree": 0, "too_close_to_tell": 1}, "mean_difference": 4.12, "mean_absolute_difference_as_percent_of_the_mean_size": 5.2, "mean_absolute_difference_in_changes_between_members_as_percent_of_their_mean_size": 8.5}, "HSE06 against r²SCAN+rVV10": {"on_each_member's_sign": {"agree": 4, "disagree": 0}, "on_each_pair's_order": {"agree": 6, "disagree": 0}, "mean_difference": -8.2, "mean_absolute_difference_as_percent_of_the_mean_size": 10.3, "mean_absolute_difference_in_changes_between_members_as_percent_of_their_mean_size": 19.8}}}, {"quantity": "the polarisation that reverses by the layered hexagonal structure, in μC/cm²", "methods_and_checks": ["DFT, from structures that the learned potential PET-MAD proposed. Each semilocal functional has its own relaxations, and any other method is a single point on those of r²SCAN+rVV10. A film is a bulk cell, strained from its own composition's stress-free wurtzite phase. The nearest checks against measurements follow, for r²SCAN+rVV10. The polarisation, against the remanent one of AlScN, AlBN, AlYN, AlGdN, GaScN and ZnMgO films: 7% off on 15 values (mark 10%); the changes are 37% off; 6 of 6 go the right way. This met our marks."], "members": [{"member": "n = 0 (Al48N48)", "r²SCAN+rVV10": 144.7, "r²SCAN": 144.4, "PBEsol": 143.8, "LDA": 146.3}, {"member": "n = 4 (Al44Lu4N48)", "r²SCAN+rVV10": 138.4, "r²SCAN": 138.0, "PBEsol": 137.6, "LDA": 139.9}, {"member": "n = 8 (Al40Lu8N48)", "r²SCAN+rVV10": 132.6, "r²SCAN": 132.2, "PBEsol": 131.9, "LDA": 134.0}, {"member": "n = 16 (Al32Lu16N48)", "r²SCAN+rVV10": 120.8, "r²SCAN": 120.6, "PBEsol": 120.0, "LDA": 121.8}], "agreement": {"margin": 0.3, "all methods": {"on_each_member's_sign": {"agree": 4, "disagree": 0}, "on_each_pair's_order": {"agree": 6, "disagree": 0}}, "r²SCAN against r²SCAN+rVV10": {"on_each_member's_sign": {"agree": 4, "disagree": 0}, "on_each_pair's_order": {"agree": 6, "disagree": 0}, "mean_difference": -0.325, "mean_absolute_difference_as_percent_of_the_mean_size": 0.2, "mean_absolute_difference_in_changes_between_members_as_percent_of_their_mean_size": 0.9}, "PBEsol against r²SCAN+rVV10": {"on_each_member's_sign": {"agree": 4, "disagree": 0}, "on_each_pair's_order": {"agree": 6, "disagree": 0}, "mean_difference": -0.8, "mean_absolute_difference_as_percent_of_the_mean_size": 0.6, "mean_absolute_difference_in_changes_between_members_as_percent_of_their_mean_size": 0.8}, "LDA against r²SCAN+rVV10": {"on_each_member's_sign": {"agree": 4, "disagree": 0}, "on_each_pair's_order": {"agree": 6, "disagree": 0}, "mean_difference": 1.38, "mean_absolute_difference_as_percent_of_the_mean_size": 1.0, "mean_absolute_difference_in_changes_between_members_as_percent_of_their_mean_size": 2.5}}}]}